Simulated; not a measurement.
{"formula": "KCdF3", "space_group": "Pm-3m", "property": "band gap under pressure", "method": {"name": "r²SCAN, from cells of slightly less and more volume with the shape and atoms relaxed, at 0 K", "program": "dft", "known_error": "In our tests of r²SCAN on nine mostly stiff crystals without moments, the gap's dE/d ln V was on average 1.0 eV from the measured one and its dE/dP 7 meV per GPa, though a soft crystal's error per GPa can be many times that."}, "notes": ["The remaining notes are on the crystal's structure and ground state.", "A real form can lie above another if it is made at high pressure or temperature. DFT can also misrank two forms, as r²SCAN puts rutile above anatase, and hcp Co above bcc.", "The gap of a halide in r²SCAN is typically 25 to 35% too narrow, by our tests."], "caution": "Some of these results are doubtful; see the notes after them.", "values": {"gap_slope_with_pressure_meV_per_GPa": 6.7, "gap_slope_with_log_volume_eV": -0.44, "least_direct_gap_slope_with_log_volume_eV": -6.79, "hydrostatic_bulk_modulus_GPa": 65.8}, "structure": {"cell": {"a": 4.386}, "sites": [["K", "1a", 0, 0, 0], ["Cd", "1b", 0.5, 0.5, 0.5], ["F", "3c", 0, 0.5, 0.5]], "relaxed_in": "r²SCAN", "starting_structure": "a calculated one from the Materials Project"}, "ground_state": {"method": "r²SCAN", "program": "dft", "energy_above_hull_meV_per_atom": 27, "band_gap_eV": 3.84, "magnetic_order": "none"}, "notes_on_the_results": {"notes": ["With 2% less and more volume (steps of 0.02 in ln V), and the shape and atoms relaxed, the pressure changes by +1.38 and −1.25 GPa, which is a bulk modulus of 65.8 GPa.", "The r²SCAN gap changes by +8 meV when squeezed and by −10 meV when stretched, so dE/d ln V is −0.44 eV and dE/dP is 6.7 meV per GPa.", "The least direct gap changes by +137 meV when squeezed and by −135 meV when stretched, so its dE/d ln V is −6.79 eV and its dE/dP is 103.3 meV per GPa.", "A slope of under 1 eV in the volume is within the method's error, so even its sign is unsure.", "The remaining notes are on the crystal's structure and ground state.", "The crystal lies 27 meV per atom above another structure of this formula, a measured one (COD 1530090) in space group Pnma."]}, "run_times": {"this_property": ["r²SCAN relaxation in a fixed cell, 3 runs (5 atoms, 500 k-points, 1 step): 6 to 7 s each on 4 vCPUs (AMD EPYC), summing to 20 s.", "r²SCAN single point with band energies, 3 runs (5 atoms, bands at 20 k-points): from 4 s (5×5×5 k-mesh) to 5 s (108 k-points) on 4 vCPUs (AMD EPYC), summing to 14 s.", "Together these used 2.3 vCPU-minutes."]}}